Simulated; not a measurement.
{"formula": "Ag3CrO4F", "space_group": "P-43m", "property": "Seebeck coefficient against doping and temperature", "of": {"carriers": "electrons"}, "method": {"name": "Boltzmann equation at a constant relaxation time, on r²SCAN's bands with spin–orbit coupling", "program": "The DFT code and BoltzTraP2 26.3.1", "known_error": "In our only tests with gaps over 1 eV in r²SCAN, on three oxides and TiCoSb, whose gaps reach 2.2 eV, it fell short of all 14 measured coefficients, typically by a third."}, "notes": ["BoltzTraP2 interpolated the bands from 58 k-points that symmetry leaves distinct, and misses further points near the edges by about 1 meV.", "Each mass is that of one parabolic band with as many electrons and the same conductivity or Seebeck coefficient. Those are of the electrons alone, and count the undoped crystal's own among them.", "While one sign of carrier conducts, the coefficient depends on how the relaxation time changes with energy, and not on its length. The second set of values has scattering in proportion to the density of states, which in doped crystals missed measurements by more, nearly always falling short, and sometimes had the wrong sign.", "Doping only moves the Fermi level in the static crystal's bands, which is crude at 10²¹ per cm³. Phonon drag and polarons are left out, and whether the crystal can be so doped or so heated isn't calculated.", "The remaining notes are on the crystal's structure and ground state.", "The gap in r²SCAN is typically 20 to 30% too narrow, by our tests."], "caution": "Some of these results are doubtful; see the notes after them.", "values": {"net_doping_per_cm3": [1e+18, 1e+19, 1e+20, 1e+21], "seebeck_coefficient_microvolt_per_K": {"300 K": [-680, -482, -287, -120], "600 K": [-782, -584, -386, -201], "900 K": [-790, -640, -443, -250]}, "seebeck_coefficient_with_scattering_by_density_of_states_microvolt_per_K": {"300 K": [-620, -422, -230, -69], "600 K": [-712, -514, -317, -133], "900 K": [-698, -576, -380, -192]}, "conductivity_over_relaxation_time_1e18_per_ohm_m_s": {"300 K": [0.0099, 0.099, 0.98, 9.1], "600 K": [0.0084, 0.084, 0.83, 7.8], "900 K": [0.0073, 0.07, 0.7, 6.7]}, "undoped_seebeck_coefficient_microvolt_per_K": {"900 K": 252}, "undoped_seebeck_coefficient_with_scattering_by_density_of_states_microvolt_per_K": {"900 K": 443}, "undoped_conductivity_over_relaxation_time_1e18_per_ohm_m_s": {"900 K": 0.0023}, "undoped_carriers_of_each_sign_per_cm3": {"900 K": 1.2e+17}, "fermi_level_above_the_conduction_band_bottom_eV": {"300 K": [-0.14, -0.08, -0.02, 0.07], "600 K": [-0.34, -0.22, -0.1, 0.03], "900 K": [-0.57, -0.39, -0.21, -0.02]}, "conductivity_mass_in_electron_masses": {"300 K": [2.9, 2.9, 2.9, 3.1], "600 K": [3.4, 3.4, 3.4, 3.6], "900 K": [4.0, 4.0, 4.0, 4.2]}, "seebeck_mass_in_electron_masses": {"300 K": [4.2, 4.2, 4.3, 4.5], "600 K": [4.7, 4.7, 4.7, 4.8], "900 K": [4.8, 4.8, 4.8, 4.9]}, "highest_power_factor_over_relaxation_time_1e10_W_per_m_K2_s": {"300 K": 13, "600 K": 32, "900 K": 42}, "doping_at_that_power_factor_per_cm3": {"300 K": 9e+20, "600 K": 1e+21, "900 K": 1e+21}, "seebeck_coefficient_at_that_power_factor_microvolt_per_K": {"300 K": -124, "600 K": -201, "900 K": -250}, "gap_of_these_bands_eV": 1.43}, "structure": {"cell": {"a": 5.033}, "sites": [["Ag", "3c", 0, 0.5, 0.5], ["Cr", "1a", 0, 0, 0], ["O", "4e", 0.1896, 0.1896, 0.1896], ["F", "1b", 0.5, 0.5, 0.5]], "relaxed_in": "r²SCAN", "starting_structure": "a calculated one, made by putting other elements into a structure from the Materials Project or the Crystallography Open Database and relaxing it with the learned potential PET-OMat"}, "ground_state": {"method": "r²SCAN", "program": "dft", "energy_above_hull_meV_per_atom": 12, "magnetic_order": "none"}, "notes_on_the_results": {"notes": ["The undoped crystal's own electrons and holes change the coefficient by 10 μV/K or more up to 10¹⁸ per cm³ at 900 K, and the second set's often at heavier doping and lower temperature too. Those values hang on the gap, and on giving electrons and holes the same relaxation time. r²SCAN usually makes a gap too narrow. HSE06 gives these bands a gap of 2.45 eV.", "The bands have a gap of 1.43 eV, against a gap of 1.45 eV without spin–orbit coupling.", "Within 0.3 eV of their bottom, the conduction bands have minima at Γ (one valley, shared by 2 bands) and at Γ (one valley, 0.10 eV higher).", "The undoped values hang on the gap, and the coefficient above all on the assumption that electrons and holes have the same relaxation time. At 300 and 600 K the gap is too wide for the sums to give them.", "The highest power factor is sought among the dopings of 10¹⁷ to 10²¹ per cm³ that give the coefficient the carriers' own sign, and leave the Fermi level within 0.5 eV of the gap. At 600 and 900 K it is still rising at one of those limits."]}, "run_times": {"this_property": ["r²SCAN+SOC single point with band energies, 2 runs (9 atoms, 5×5×5 k-mesh): 9 s (bands at 28 k-points) and 13 s (bands at 70 k-points) on 16 vCPUs.", "BoltzTraP2, band interpolation and Boltzmann transport (9 atoms, 18 bands, 58 irreducible k-points): 8 s on 4 vCPUs (Intel Xeon).", "BoltzTraP2, band interpolation and search for valleys (9 atoms, 18 bands, 58 irreducible k-points): 3 s on 4 vCPUs (Intel Xeon).", "Together these used 6.6 vCPU-minutes."]}}